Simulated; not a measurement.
{"material": "amorphous C₅₇H₄₃ at 1.752 g/cm³", "nominal_atomic_percent": {"C": 57.0, "H": 43.0}, "how_its_cells_were_made": "Learned potentials (NEPs) cooled 6 melts of about 144 atoms (starting temperature 4000 K) at 8.8 K/ps, at the stated density. Of several coolings of each, the amorphous one of lowest energy was annealed by the learned potential PET-MAD. The amorphous ones were 6 from NEP89. VASP, in r²SCAN+rVV10 without spin, then relaxed each glass's atoms at 0 K. Springs hindered gas molecules from forming while it was hot. The density is an input. So fast a quench leaves far more dangling bonds than a real film has, and the composition may really crystallise or unmix.", "cell": "Number 2 of 6. One cell's values scatter about the glass's.", "atoms_in_the_cell": {"C": 82, "H": 62}, "structure": {"method": "A learned potential's quench, last relaxed in r²SCAN+rVV10 by our DFT code.", "cubic_cell_side_angstrom": 9.976, "positions_angstrom": {"C": [[3.2, 7.31, 1.56], [0.03, 4.07, 8.95], [3.2, 6.73, 0.2], [0.82, 6.51, 4.23], [4.57, 1.84, 0.33], [0.19, 7.47, 3.2], [7.3, 4.23, 9.62], [8.45, 2.79, 4.0], [3.94, 4.01, 7.34], [7.35, 1.04, 5.28], [5.81, 2.53, 9.93], [1.89, 2.91, 4.89], [3.36, 6.37, 4.86], [8.07, 8.54, 7.89], [5.08, 8.2, 9.53], [5.68, 1.5, 2.7], [8.41, 1.33, 4.29], [4.15, 7.08, 9.23], [3.61, 0.57, 2.25], [5.24, 0.72, 3.9], [7.35, 0.54, 9.28], [0.94, 8.69, 0.03], [6.04, 7.19, 3.46], [3.24, 2.8, 7.62], [5.88, 2.59, 6.83], [0.61, 5.02, 4.07], [2.04, 0.33, 8.46], [0.49, 9.67, 0.94], [5.07, 1.49, 6.92], [2.11, 8.52, 4.1], [5.28, 3.92, 6.65], [8.03, 0.11, 7.92], [2.05, 7.2, 4.85], [9.53, 7.27, 4.55], [9.72, 3.35, 1.99], [7.93, 2.98, 9.31], [2.18, 5.88, 9.82], [1.38, 3.97, 8.59], [5.25, 3.97, 5.08], [9.31, 8.36, 5.57], [0.09, 1.9, 1.71], [4.82, 6.98, 6.9], [2.98, 0.33, 7.32], [8.02, 7.02, 2.02], [6.97, 1.95, 9.42], [7.2, 2.17, 6.5], [1.98, 2.77, 8.25], [3.92, 0.2, 3.6], [8.34, 3.4, 2.67], [8.32, 3.16, 6.47], [9.64, 4.61, 5.1], [3.42, 5.18, 7.89], [9.37, 6.96, 2.06], [6.03, 3.92, 0.15], [5.8, 0.29, 6.48], [1.67, 9.01, 8.91], [0.78, 9.73, 2.28], [5.66, 7.46, 4.77], [9.33, 5.32, 8.99], [3.23, 9.32, 4.41], [9.96, 1.52, 9.1], [0.77, 4.21, 2.75], [8.27, 0.24, 0.51], [7.22, 7.69, 2.97], [4.6, 6.94, 5.51], [1.42, 1.53, 8.69], [9.71, 0.93, 0.53], [6.02, 0.55, 4.99], [9.03, 7.79, 6.95], [4.59, 1.31, 1.71], [8.0, 5.4, 9.33], [5.18, 4.74, 1.03], [8.75, 3.59, 5.11], [9.44, 0.62, 7.92], [3.76, 1.56, 7.24], [4.13, 6.44, 7.97], [1.11, 8.64, 3.16], [1.74, 3.98, 3.86], [7.27, 0.68, 6.75], [2.26, 5.08, 8.7], [9.28, 2.87, 9.09], [0.7, 1.15, 2.64]], "H": [[9.88, 6.21, 8.75], [0.92, 7.65, 0.32], [9.8, 5.11, 6.05], [0.01, 7.64, 7.45], [3.72, 9.07, 5.33], [6.11, 7.85, 9.66], [3.71, 2.52, 0.23], [2.36, 0.24, 6.41], [1.83, 7.4, 5.92], [5.41, 5.8, 0.93], [9.58, 3.88, 1.05], [1.07, 1.5, 3.58], [8.6, 6.79, 6.84], [4.48, 3.31, 4.7], [9.85, 6.37, 1.29], [7.63, 2.9, 2.02], [8.02, 4.05, 7.02], [9.2, 2.8, 6.98], [1.29, 4.82, 2.03], [6.41, 7.98, 5.35], [5.92, 4.74, 7.0], [8.25, 0.72, 3.4], [7.52, 6.4, 1.29], [5.67, 7.59, 7.17], [5.08, 8.92, 8.71], [0.09, 9.72, 7.91], [5.37, 4.47, 2.09], [6.46, 9.9, 9.43], [4.79, 8.73, 0.46], [2.26, 3.39, 5.78], [1.37, 5.69, 0.53], [3.61, 6.12, 3.83], [8.03, 4.45, 2.76], [9.38, 1.0, 4.68], [5.83, 2.56, 2.94], [2.73, 0.3, 1.7], [7.75, 0.51, 1.43], [4.35, 1.01, 9.62], [8.4, 9.14, 0.58], [0.96, 2.42, 5.17], [8.31, 8.2, 8.9], [2.62, 2.15, 4.6], [5.56, 6.38, 2.92], [7.5, 6.36, 9.33], [9.68, 1.13, 7.0], [3.1, 5.44, 5.37], [7.06, 8.19, 7.7], [5.12, 4.97, 4.71], [7.66, 8.52, 3.52], [6.64, 1.17, 2.3], [0.17, 9.07, 5.6], [4.12, 4.6, 0.86], [8.66, 6.63, 4.49], [3.62, 9.42, 7.33], [4.19, 7.32, 2.01], [2.11, 8.19, 8.35], [6.22, 3.63, 4.7], [5.44, 9.3, 6.79], [8.44, 8.93, 5.23], [2.52, 6.75, 2.19], [2.71, 4.4, 3.61], [2.87, 8.34, 1.54]]}}, "density": {"method": "It's an input.", "g_per_cm3": 1.75}, "pressure": {"method": "The static pressure at that density, in r²SCAN+rVV10 by our DFT code.", "known_error": "It was within 1.5 GPa of VASP's in 19 films. It depends on the quench, and isn't a prediction of a deposited film's stress.", "gpa": 6.9}, "thermal_conductivity": {"method": "Calculated by the harmonic theory of Allen and Feldman, in r²SCAN+rVV10 without spin, by our plane-wave PAW DFT code. That relaxed the cell's atoms again at its volume, to 0.003 eV/Å, and found its force constants by perturbation theory, at 500 eV and the k-point (¼, ¼, ¼). They were interpolated to 4×4×4 wavevectors. The long-ranged forces of the Born charges are left out in this cell, where the filled and empty levels at that k-point, which may be a defect's, lie within 0.5 eV, and the levels there are smeared by 0.05 eV. A mode's diffusivity sums its couplings to the others by the heat flux, and we gave that sum's delta function a Gaussian's standard deviation of 2.5 meV, which is four spacings of the lower half of the modes. The modes have Bose–Einstein statistics, and the structure is frozen at every temperature. Anharmonicity, the long free paths of sound waves, any electrons' heat and a film's interfaces are left out.", "known_error": "It failed its check, and can read far too low. For 17 films of silicon nitride, silicon and carbon at room temperature, it gave a median 0.7 of the measured value, and 0.4 to 1.0 for eight in ten. It told them apart no better than one constant does. Hydrogenated silicon came out at a third of the measured value, and a bulk diamond-like carbon at under a tenth. Three carbon films read 0.8 to 1.5 at room temperature, and 0.4 to 0.9 at 100 K.", "at_300_k_w_per_m_k": 0.816, "along_x_y_and_z_at_300_k_w_per_m_k": [0.968, 0.734, 0.745], "by_temperature_w_per_m_k": {"100 K": 0.336, "150 K": 0.498, "200 K": 0.626, "250 K": 0.73, "300 K": 0.816, "400 K": 0.947, "500 K": 1.04, "600 K": 1.1}}, "run_times": ["r²SCAN+rVV10 relaxation, perturbation theory and Allen–Feldman sums in our DFT code (144 atoms): 589 s on 16 vCPUs (AMD EPYC)."]}